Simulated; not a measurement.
{"formula": "La6CoIn2", "space_group": "C2/m", "property": "magnetic ground state among collinear orders", "method": {"name": "r²SCAN", "program": "dft", "known_error": "On metals of V to Ni other than oxides and halides in our tests, it told rightly whether a magnet has a net moment or is an antiferromagnet in 82 of 96, made strong magnets' net moments 14% too large on average, and gave moments to 13 of 22 that have no magnetic order. Its competing phases and elements may have used one too. Put on one zero, their energies agreed within 0.13 meV per atom in nine of ten, but about one magnetic run in fifty ended in another state."}, "notes": ["r²SCAN puts the magnetic metals Cr, Fe and Co too low in energy beside many of their compounds, so one that has been made can seem unstable, most of all where that element is among its competing phases."], "structure": {"cell": {"a": 12.743, "b": 7.432, "c": 7.43, "beta": 125.54}, "sites": [["La", "4i", 0.24, 0, 0.2296], ["La", "8j", 0.0056, 0.2574, 0.2628], ["Co", "2a", 0, 0, 0], ["In", "4i", 0.2499, 0, 0.7489]], "relaxed_in": "r²SCAN", "starting_structure": "a calculated one from the Alexandria database"}, "values": {"magnetic_order": "none", "kind_of_order_is_decided_in_this_method": true, "net_moment_μB_per_formula_unit": 0.0}, "ground_state": {"method": "r²SCAN", "program": "dft", "energy_above_hull_meV_per_atom": 15}, "notes_on_the_results": {"notes": ["No lower state came from starting with parallel or opposed spins."]}}